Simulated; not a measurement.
{"material": "Hf0.5Zr0.5O2 with Er on 12.5% of the cation sites and compensating vacancies on 3.12% of the O sites, stress-free", "series": ["Hf0.5Zr0.5O2 with 4 X on cation sites and 2 anion vacancies, in a cell of 32 formula units, stress-free: the element X changes", "Hf0.5Zr0.5O2 with 2n Er on cation sites and n anion vacancies, in a cell of 32 formula units, stress-free: the number n changes", "Fluorite oxides with 4 Er on cation sites and 2 anion vacancies, in a cell of 32 formula units, stress-free: the host changes"], "method": "Plane-wave PAW DFT in our DFT code, with static nuclei, in a neutral periodic cell of 32 formula units, Hf14Zr14Er4O62. Structures were searched with the learned potential PET-MAD, which also proposed the steps, and relaxed on r²SCAN+rVV10's forces at the k-point (¼, ¼, ¼). Values in r²SCAN, PBEsol and LDA are each relaxed again in that functional, on its own lattice, and HSE06's are single points on the r²SCAN+rVV10 structures. Energies, gaps and charges are taken on four k-points that include Γ, after a search for lower electronic states, which also tries spin in the main method, and in the others if the gap is narrow. A gap is between the last filled and the first empty level there, a defect's included. The smooth cutoff is centred at 570 eV, or 510 eV in HSE06. The cell's edges are free and its angles held, but for the monoclinic phase's own. The polar phase's long axis is a, its polar and spacer layers alternate along b, and its polar axis is c. Space groups are those of the pure oxides. Each phase was tested for a plateau by relaxing its atoms further, towards 0.001 eV/Å, and then its cell if they moved, and any fall of over 0.5 meV per formula unit was kept. The cations are in one fixed quasi-random arrangement. The 4f shell of Er is held in the core. Coordinations are Hoppe's effective ones, with their weighted bond lengths. PET-MAD tried each compensating vacancy or guest anion on each site in turn, separately in each stress-free phase. With several such vacancies that reaches only a few of their arrangements, so a phase's lowest one may lie several to tens of meV per formula unit under the one that is given. The search for the tetragonal phase leans against forms in which Hf and Zr lose their eighth bond, and of two searches for a sevenfold phase, one that keeps it whole is preferred to one that half collapses. Two cells' levels are lined up by the mean electrostatic potential at their O atoms. There is no vibrational, surface or interface energy.", "known_errors": ["The checks against measurements give mean differences, for r²SCAN+rVV10 unless another method is named. Our marks were set beforehand. A value's is in brackets, and changes between compositions or stresses have to be within 50% of their size, with 80% going the right way.", "The polar phase's lattice constants, against measured ones of HfO2 with Ce, Y or Zr and of ZrO2: 0.6% off on 16 values (mark 1%). This met our marks.", "The HSE06 gap, against a film of Hf0.5Zr0.5O2: 6% too high on 1 value (mark 10%). This met our marks.", "The tetragonal phase's energy over the monoclinic's at 0 K, against the heats of that change in hot HfO2 and ZrO2: 28% too high on 2 values (mark 30%); the change is 98% off. This missed our marks.", "Whether the dopants with which one lab found a high remanent polarisation (Y, La, Sr, Ba, Nd, Sm and Er) favour polar over monoclinic HfO2, at 6.25%, more than those with a low one (Al, Ga, In, Mg, Co and Ni): 42 of 42 pairs go the right way. This met our marks. The order within either group wasn't tested.", "Which way HfO2's phases move with more Y, Sr, Ba, Mg or Ce, against experiment: 5 of 6 go the right way. This met our marks. The wrong one is Mg's.", "Other dopants weren't checked, nor the effects of vacancies or strain.", "VASP's r²SCAN+rVV10 differs by 6% on 23 energies (of 36 meV per formula unit on average).", "In undoped crystals, on 33 energies (of 47 meV per formula unit on average), the differences from the RPA are 6% for r²SCAN+rVV10, 33% for r²SCAN, 13% for PBEsol, 35% for LDA and 50% for HSE06.", "A doped cell's stress-free phases are searched twice, the second time harder. So a lower form may remain.", "Another quasi-random arrangement of the dopants changed 84 energies between phases by 24% on average, and 28 meV per formula unit at most."], "energy_over_the_polar_phase_meV_per_formula_unit": {"monoclinic (P2₁/c)": {"r²SCAN+rVV10": -14.9, "r²SCAN": -30.3, "PBEsol": -30.1, "LDA": -16.1, "HSE06": -40.4, "methods_agree_on_the_sign": "yes"}, "antipolar orthorhombic (Pbca)": {"r²SCAN+rVV10": -2.3, "r²SCAN": -0.7, "PBEsol": -0.7, "LDA": -0.1, "HSE06": 0.8, "methods_agree_on_the_sign": "too close to tell"}, "tetragonal (P4₂/nmc)": {"r²SCAN+rVV10": -13.3, "r²SCAN": -6.0, "PBEsol": -13.1, "LDA": -29.1, "HSE06": -9.1, "methods_agree_on_the_sign": "yes"}}, "lowest_of_these": {"r²SCAN+rVV10": "monoclinic or tetragonal (within 2 meV)", "r²SCAN": "monoclinic", "PBEsol": "monoclinic", "LDA": "tetragonal", "HSE06": "monoclinic"}, "r²SCAN+rVV10_over_the_polar_phase_in_two_other_quasi_random_arrangements_searched_once_meV_per_formula_unit": [{"monoclinic": -14.5, "antipolar": -8.0, "tetragonal": -33.3}, {"monoclinic": -21.1, "antipolar": -5.4, "tetragonal": -27.4}], "changes": {"from": "Hf0.5Zr0.5O2, stress-free", "the monoclinic (P2₁/c) phase's energy over the polar phase's, in meV per formula unit": {"r²SCAN+rVV10": 24.0, "r²SCAN": 25.4, "PBEsol": 26.3, "LDA": 28.1, "HSE06": 25.2, "methods_agree_on_the_sign": "yes"}, "the antipolar orthorhombic (Pbca) phase's energy over the polar phase's, in meV per formula unit": {"r²SCAN+rVV10": 14.5, "r²SCAN": 12.3, "PBEsol": 13.3, "LDA": 15.8, "HSE06": 11.3, "methods_agree_on_the_sign": "yes"}, "the tetragonal (P4₂/nmc) phase's energy over the polar phase's, in meV per formula unit": {"r²SCAN+rVV10": -67.2, "r²SCAN": -62.4, "PBEsol": -63.6, "LDA": -68.3, "HSE06": -63.3, "methods_agree_on_the_sign": "yes"}, "the polar phase's gap, in eV": {"r²SCAN+rVV10": -0.4, "r²SCAN": -0.36, "PBEsol": -0.28, "LDA": -0.31, "HSE06": -0.4, "methods_agree_on_the_sign": "yes"}, "the polar phase's last filled and first empty levels, in eV": {"HSE06": [0.01, -0.39]}}, "phases": {"polar orthorhombic (Pca2₁)": {"search": "PET-MAD relaxed 171 starts, of which 169 kept this phase, and r²SCAN+rVV10 refined 18.", "r²SCAN+rVV10": {"a_b_c_A": [5.252, 5.075, 5.122], "volume_per_cation_site_A3": 34.13, "by_element": {"Er": {"coordination": 6.8, "bond_A": 2.278, "bader_charge_e": 2.21}, "Hf": {"coordination": 6.5, "bond_A": 2.121, "bader_charge_e": 2.72}, "Zr": {"coordination": 6.6, "bond_A": 2.142, "bader_charge_e": 2.68}, "O": {"coordination": 3.4, "bond_A": 2.144, "bader_charge_e": -1.36}}, "mean_anion_shifts_from_fluorite_A": {"tetragonal_along_a": 0.306, "polar_along_c": 0.236, "antipolar_along_c": 0.228}, "rms_shift_from_the_pure_phase_A": 0.19}, "r²SCAN": {"a_b_c_A": [5.27, 5.087, 5.136]}, "PBEsol": {"a_b_c_A": [5.244, 5.07, 5.114]}, "LDA": {"a_b_c_A": [5.192, 5.032, 5.073]}, "gap_eV": {"r²SCAN+rVV10": 4.18, "r²SCAN": 4.22, "PBEsol": 3.75, "LDA": 3.74, "HSE06": 5.32}, "lowest_sites_found": [{"what": "anion vacancy", "bonded_sites": ["Er", "Hf", "Zr"], "nearest_dopant_A": 2.0, "nearest_vacancy_A": 5.8}, {"what": "anion vacancy", "bonded_sites": ["Hf", "Hf", "Zr"], "nearest_dopant_A": 3.5, "nearest_vacancy_A": 5.8}]}, "monoclinic (P2₁/c)": {"search": "PET-MAD relaxed 171 starts, of which 171 kept this phase, and r²SCAN+rVV10 refined 18.", "r²SCAN+rVV10": {"a_b_c_A": [5.308, 5.155, 5.216], "angles_deg": [90.0, 90.0, 98.9], "volume_per_cation_site_A3": 35.25, "by_element": {"Er": {"coordination": 6.6, "bond_A": 2.266, "bader_charge_e": 2.21}, "Hf": {"coordination": 6.5, "bond_A": 2.119, "bader_charge_e": 2.71}, "Zr": {"coordination": 6.6, "bond_A": 2.137, "bader_charge_e": 2.68}, "O": {"coordination": 3.4, "bond_A": 2.14, "bader_charge_e": -1.36}}}, "r²SCAN": {"a_b_c_A": [5.334, 5.176, 5.22], "angles_deg": [90.0, 90.0, 99.1]}, "PBEsol": {"a_b_c_A": [5.309, 5.157, 5.207], "angles_deg": [90.0, 90.0, 99.3]}, "LDA": {"a_b_c_A": [5.257, 5.112, 5.169], "angles_deg": [90.0, 90.0, 99.3]}, "gap_eV": {"r²SCAN+rVV10": 4.04, "r²SCAN": 4.08, "PBEsol": 3.58, "LDA": 3.54, "HSE06": 5.15}, "last_filled_and_first_empty_levels'_shifts_from_the_polar_phase_eV": {"HSE06": [-0.03, -0.2]}, "lowest_sites_found": [{"what": "anion vacancy", "bonded_sites": ["Er", "Hf", "Zr"], "nearest_dopant_A": 2.1, "nearest_vacancy_A": 5.5}, {"what": "anion vacancy", "bonded_sites": ["Hf", "Hf", "Zr"], "nearest_dopant_A": 3.6, "nearest_vacancy_A": 5.5}]}, "antipolar orthorhombic (Pbca)": {"search": "PET-MAD relaxed 171 starts, of which 171 kept this phase, and r²SCAN+rVV10 refined 18.", "r²SCAN+rVV10": {"a_b_c_A": [5.255, 5.058, 5.122], "volume_per_cation_site_A3": 34.03, "by_element": {"Er": {"coordination": 6.7, "bond_A": 2.275, "bader_charge_e": 2.21}, "Hf": {"coordination": 6.6, "bond_A": 2.124, "bader_charge_e": 2.72}, "Zr": {"coordination": 6.6, "bond_A": 2.142, "bader_charge_e": 2.68}, "O": {"coordination": 3.4, "bond_A": 2.144, "bader_charge_e": -1.36}}}, "r²SCAN": {"a_b_c_A": [5.266, 5.072, 5.136]}, "PBEsol": {"a_b_c_A": [5.247, 5.052, 5.115]}, "LDA": {"a_b_c_A": [5.199, 5.015, 5.072]}, "gap_eV": {"r²SCAN+rVV10": 4.21, "r²SCAN": 4.25, "PBEsol": 3.75, "LDA": 3.73, "HSE06": 5.33}, "last_filled_and_first_empty_levels'_shifts_from_the_polar_phase_eV": {"HSE06": [-0.08, -0.07]}, "lowest_sites_found": [{"what": "anion vacancy", "bonded_sites": ["Er", "Hf", "Zr"], "nearest_dopant_A": 2.0, "nearest_vacancy_A": 5.2}, {"what": "anion vacancy", "bonded_sites": ["Hf", "Hf", "Zr"], "nearest_dopant_A": 3.5, "nearest_vacancy_A": 5.2}]}, "tetragonal (P4₂/nmc)": {"search": "PET-MAD relaxed 171 starts, of which 171 kept this phase, and r²SCAN+rVV10 refined 18.", "r²SCAN+rVV10": {"a_b_c_A": [5.123, 5.106, 5.13], "volume_per_cation_site_A3": 33.54, "by_element": {"Er": {"coordination": 7.5, "bond_A": 2.305, "bader_charge_e": 2.23}, "Hf": {"coordination": 6.7, "bond_A": 2.138, "bader_charge_e": 2.73}, "Zr": {"coordination": 6.9, "bond_A": 2.158, "bader_charge_e": 2.69}, "O": {"coordination": 3.5, "bond_A": 2.164, "bader_charge_e": -1.37}}, "rms_shift_from_the_pure_phase_A": 0.24, "share_of_Hf_and_Zr_with_eight_bonds_of_those_that_vacancies_allow": 0.81}, "r²SCAN": {"a_b_c_A": [5.136, 5.119, 5.148]}, "PBEsol": {"a_b_c_A": [5.114, 5.098, 5.119]}, "LDA": {"a_b_c_A": [5.068, 5.054, 5.07]}, "gap_eV": {"r²SCAN+rVV10": 4.47, "r²SCAN": 4.49, "PBEsol": 3.98, "LDA": 3.99, "HSE06": 5.63}, "last_filled_and_first_empty_levels'_shifts_from_the_polar_phase_eV": {"HSE06": [-0.06, 0.25]}, "lowest_sites_found": [{"what": "anion vacancy", "bonded_sites": ["Er", "Hf", "Hf", "Zr"], "nearest_dopant_A": 2.1, "nearest_vacancy_A": 5.7}, {"what": "anion vacancy", "bonded_sites": ["Hf", "Hf", "Zr", "Zr"], "nearest_dopant_A": 4.2, "nearest_vacancy_A": 5.7}]}, "non-polar orthorhombic (Pbcn)": {"search": "PET-MAD relaxed 395 starts, of which 26 kept this phase, and r²SCAN+rVV10 refined 4.", "not_found": "In r²SCAN+rVV10 it relaxed to a structure nearer to the tetragonal phase. It ended 0.31 Å rms from the pure tetragonal phase, with 1 atom over 0.7 Å from its sites, and 18% of the way to the polar phase. That end lies at +10.2 meV per formula unit from the polar phase."}}, "r²SCAN+rVV10_structure_of_the_polar_phase": {"cell_A": [[10.505, 0.0, 0.0], [0.0, 10.151, 0.0], [0.0, 0.0, 10.244]], "fractional_positions": {"Er": "0.0147 0.0047 0.9984; 0.2376 0.5190 0.2709; 0.5014 0.5118 0.5002; 0.4862 0.7436 0.7507", "Hf": "0.0169 0.0103 0.4931; 0.9817 0.2417 0.7502; 0.0079 0.5053 0.5056; 0.9834 0.7418 0.2483; 0.2651 0.2442 0.4979; 0.2400 0.7473 0.5156; 0.5043 0.2360 0.2576; 0.4891 0.2481 0.7573; 0.5174 0.5069 0.9932; 0.4913 0.7363 0.2329; 0.7394 0.0087 0.7530; 0.7672 0.2418 0.0007; 0.7696 0.2435 0.4976; 0.7685 0.7360 0.9943", "Zr": "0.9853 0.2435 0.2452; 0.0189 0.5065 0.0027; 0.9805 0.7398 0.7504; 0.2359 0.0103 0.2483; 0.2374 0.0087 0.7385; 0.2592 0.2313 0.9826; 0.2330 0.5078 0.7498; 0.2641 0.7400 0.0002; 0.5182 0.0070 0.0013; 0.5205 0.0190 0.5200; 0.7397 0.0033 0.2504; 0.7310 0.5070 0.2493; 0.7333 0.5089 0.7470; 0.7612 0.7398 0.4967", "O": "0.1416 0.1467 0.1221; 0.1192 0.1503 0.3724; 0.1350 0.1420 0.6176; 0.1229 0.1451 0.8616; 0.0833 0.4011 0.1764; 0.1741 0.4135 0.4528; 0.0626 0.4083 0.6862; 0.1857 0.4058 0.9317; 0.1304 0.6522 0.1281; 0.1033 0.6464 0.3847; 0.1223 0.6397 0.6313; 0.1151 0.6386 0.8777; 0.0722 0.9072 0.1854; 0.1831 0.9126 0.4192; 0.0817 0.8948 0.6561; 0.1875 0.8958 0.9017; 0.3869 0.1411 0.1280; 0.3759 0.0977 0.3809; 0.3885 0.1283 0.6272; 0.3684 0.0989 0.8727; 0.3931 0.3589 0.3704; 0.3229 0.3495 0.6676; 0.4269 0.3406 0.9279; 0.3889 0.6006 0.1272; 0.3659 0.6739 0.3811; 0.3599 0.6157 0.6273; 0.3645 0.6023 0.8810; 0.3264 0.8514 0.1744; 0.3445 0.8764 0.6262; 0.4335 0.8410 0.9408; 0.6419 0.1399 0.1292; 0.6221 0.1403 0.3821; 0.6382 0.1503 0.6271; 0.6163 0.1442 0.8783; 0.5616 0.4014 0.1657; 0.6695 0.3930 0.4132; 0.5675 0.4098 0.6845; 0.6809 0.4032 0.9251; 0.6337 0.6401 0.1196; 0.6135 0.6448 0.3643; 0.6353 0.6432 0.6200; 0.6241 0.6391 0.8766; 0.5679 0.9116 0.1800; 0.6556 0.8971 0.4259; 0.5760 0.9239 0.6840; 0.6837 0.9082 0.9292; 0.8824 0.1104 0.1300; 0.8669 0.1057 0.3776; 0.8887 0.1037 0.6248; 0.8625 0.1136 0.8727; 0.8209 0.3466 0.1730; 0.9283 0.3433 0.4230; 0.8192 0.3422 0.6706; 0.9354 0.3378 0.9296; 0.8842 0.6065 0.1247; 0.8605 0.6041 0.3754; 0.8793 0.6075 0.6251; 0.8680 0.5983 0.8743; 0.8181 0.8400 0.1717; 0.9226 0.8485 0.4201; 0.8200 0.8448 0.6734; 0.9259 0.8325 0.9186"}}, "run_times": ["one phase's search with PET-MAD, and its r²SCAN+rVV10 relaxations in our DFT code, 20 runs (94 atoms): 573 to 6,728 s each on 8 vCPUs (AMD EPYC).", "tighter r²SCAN+rVV10 relaxations of the phases in our DFT code, 12 runs (94 atoms): 51 to 189 s each on 8 vCPUs (AMD EPYC, Intel Xeon).", "r²SCAN+rVV10 single points in our DFT code, with a search for lower electronic states and Bader charges (94 atoms): 635 s on 16 vCPUs (AMD EPYC).", "the phases, bands and saddle relaxed again in r²SCAN, in our DFT code, with steps from PET-MAD (94 atoms): 1,099 s on 8 vCPUs (AMD EPYC).", "tighter r²SCAN relaxations of the phases in our DFT code (94 atoms): 323 s on 8 vCPUs (AMD EPYC).", "r²SCAN single points in our DFT code, with a search for lower electronic states (94 atoms): 372 s on 16 vCPUs (AMD EPYC).", "the phases, bands and saddle relaxed again in PBEsol, in our DFT code, with steps from PET-MAD (94 atoms): 772 s on 8 vCPUs (AMD EPYC).", "tighter PBEsol relaxations of the phases in our DFT code (94 atoms): 270 s on 8 vCPUs (AMD EPYC).", "PBEsol single points in our DFT code, with a search for lower electronic states (94 atoms): 322 s on 16 vCPUs (AMD EPYC).", "the phases, bands and saddle relaxed again in LDA, in our DFT code, with steps from PET-MAD (94 atoms): 427 s on 8 vCPUs (AMD EPYC).", "tighter LDA relaxations of the phases in our DFT code (94 atoms): 144 s on 8 vCPUs (AMD EPYC).", "LDA single points in our DFT code, with a search for lower electronic states (94 atoms): 293 s on 16 vCPUs (Intel Xeon).", "HSE06 single points in our DFT code, with a search for lower electronic states (94 atoms): 65 s on one H200.", "r²SCAN+rVV10 single points in our DFT code, with a search for lower electronic states, 2 runs (94 atoms): 86 to 114 s each on 16 vCPUs (AMD EPYC).", "HSE06 single points in our DFT code, with a search for lower electronic states (94 atoms): 14 s on one H100."]}